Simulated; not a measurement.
{"formula": "RbZn2(BO3)Cl2", "space_group": "R32", "property": "point defect", "of": {"defect": "interstitial H"}, "method": {"name": "r²SCAN supercell at one k-point, searched from several starting structures in PBEsol, corrected for its size, and set against HSE06's band edges", "program": "VASP 6.6.1, with our DFT code for the band edges and the permittivity, and pydefect 0.10.1 for the correction", "known_error": "Hydrogen's levels were 0.07 eV from measured ones on average in eight semiconductors, though in wide gaps it came out deep where a shallow state is also seen; formation energies were 0.5 eV off for Schottky and Frenkel pairs, nearly all in halides, and a like calculation of neutral oxygen vacancies was 0.8 eV off."}, "notes": ["Charges from +1 to −1 were calculated, in a supercell of 54 atoms whose images lie 9.9 Å apart. There, at one mean-value k-point, away from Γ, VASP relaxed eleven defect structures with PBEsol, and then, with r²SCAN, the best at each charge that the defect held. A relaxation stops, often at its first step in the second functional, once it is predicted to gain under 4 meV more in the first or 8 meV in the second, and that gain is counted. One that runs out of steps may have up to 50 meV left. The size correction (after Kumagai and Oba) uses a static permittivity of 4.5 to 5.2 by axis.", "Only its likeliest places were calculated, so a lower one may have been missed. Only the nearest neighbours are listed, so longer bonds may be left out. HSE06 often makes so wide a gap too narrow, by a few tenths of an eV or, in the widest, by over 2 eV, so levels may lie further from one edge or both than is given, and one just inside the true gap may be missed. The edges' error also passes into the formation energies of charged states, and of those with a shallow or localised carrier.", "The remaining notes are on the crystal's structure and ground state.", "The gap in r²SCAN is typically 20 to 30% too narrow, by our tests."], "values": {"host_band_gap_eV": 5.61, "stable_charges": [1, -1], "transition_levels": [{"charges": "+1/-1", "above_valence_band_eV": 3.72, "below_conduction_band_eV": 1.88}], "formation_energy_with_fermi_level_at_valence_band_top_eV": {"+1": -1.51, "0": 2.93, "-1": 5.94}, "formation_energy_with_fermi_level_in_mid_gap_eV": 1.3, "growth_for_these_energies": {"favours_the_defect": "most", "chemical_potentials_from_elements_at_0_K_eV": {"H": -0.71}, "in_equilibrium_with": ["H₂ gas at 1000 K and 1 bar"]}}, "structure": {"cell": {"a": 4.972, "c": 27.379}, "sites": [["Rb", "3a", 0, 0, 0], ["Zn", "6c", 0, 0, 0.1926], ["B", "3b", 0, 0, 0.5], ["O", "9e", 0.7236, 0, 0.5], ["Cl", "6c", 0, 0, 0.275]], "relaxed_in": "r²SCAN", "starting_structure": "a calculated one from the Open Quantum Materials Database"}, "ground_state": {"method": "r²SCAN", "program": "our DFT code", "energy_above_hull_meV_per_atom": 0, "magnetic_order": "none"}, "notes_on_the_results": {"notes": ["Aligned by the mean electrostatic potential, HSE06's valence-band top lies 0.90 eV below r²SCAN's, and its conduction-band bottom 0.34 eV above r²SCAN's, whose gap is 4.37 eV with the supercell's settings. Unless it is said below, a deep level stays put while those edges move, so its depth changes by that edge's shift.", "The level (+1/−1) takes more than one electron at once (negative U), and there the charge 0 lies 0.72 eV higher.", "At a charge of +1, it has 1 O at 0.97 Å. At a charge of −1, it has 1 B at 1.25 Å.", "H₂ is taken as no richer than at 1000 K and 1 bar, and all else is at 0 K. Steam and hydrogen's other gaseous compounds are counted only as solids at 0 K, so in a crystal that hydrogen reduces easily the true formation energy is higher. With the Fermi level less than 1.51 eV above the valence-band top its energy is below zero, so it would form until it had pushed the Fermi level back."]}, "run_times": {"this_property": ["Our DFT code, r²SCAN single point (9 atoms, 49 k-points): 8 s on 4 vCPUs (AMD EPYC).", "Our DFT code, HSE06 single point with band energies (9 atoms, 32 k-points, bands at 1 k-point): 23 s on 16 vCPUs (AMD EPYC).", "Our DFT code, r²SCAN single point with band energies (9 atoms, 108 k-points, bands at 4 k-points): 10 s on 4 vCPUs (AMD EPYC).", "Our DFT code, r²SCAN DFPT Γ-point phonons, permittivity and Born charges with their ground state (9 atoms, 49 k-points, further k-points of its own for the field's response): 23 s on 16 vCPUs (AMD EPYC).", "pydefect, finite-size charge corrections, 11 runs: 2 to 3 s each on 4 vCPUs (AMD EPYC), summing to 25 s.", "Its runs, timed or not, include those on the perfect crystal, and any on an element, but not those behind its hull of competing phases."]}}